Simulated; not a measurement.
{"material": "amorphous In₅₂Zn₄₈ oxide", "family": "amorphous oxide semiconductors", "design": {"base": "Zn", "second": "In", "second_percent": 52, "third": null, "third_percent": 0, "fourth": null, "fourth_percent": 0}, "nominal_atomic_percent": {"In": 23.01, "O": 55.75, "Zn": 21.24}, "method": "One cell of this glass, which learned potentials quenched from the melt and DFT then relaxed. One cell's values scatter about the glass's. Springs kept the hot anions from pairing. So fast a quench leaves more disorder than a real glass has, and the composition may really crystallise or unmix. VASP then calculated the cells in r²SCAN+rVV10 at one k-point, without spin. A cell counts as relaxed if no force is over 0.15 eV/Å. A learned potential proposes how the ions follow a strain or a field, and directions in which it slides are pinned. That can leave one cell's modulus a fifth too high. The moduli are Voigt's averages, an upper bound. Neighbours are counted within 1.32 times the cation's usual distance to its three nearest anions, and their means are over the cations. The mean bond length averages each kind of bond's median. The formation energy is from the elements' crystals and molecules, whose runs had their own cutoff and k-meshes, with no correction. The electrons' responses are plain r²SCAN's. ε∞ is from our DFT code, by perturbation theory on a 3×3×3 mesh, with the cells as VASP had relaxed them. The ions' part of κ is VASP's, with Born charges from a finite field at one k-point. The spectrum is VASP's, of independent electrons on a 3×3×3 mesh, with the empty bands raised by HSE06's shift. Tauc's line is fitted where α is 30,000 to 200,000 per cm, and no gap is given where it ends well below the cells' lowest transitions. The index is at 633 nm, from our DFT code's ε∞, with that spectrum's dispersion.", "check_against_measurements": {"summary": "Against measurements on dense films and bulk glasses of oxides and oxynitrides, this method's mean error, and its root-mean-square error in a change, were: density 1% low and 5% (45 cases); Young's modulus 18% low and 21% (29 cases); index 1% high and 3% (34 cases); dielectric constant κ 3% low and 37% (76 cases); Tauc gap 13% low and 23% (31 cases, and 1 with no value). Over amorphous materials of all sorts, they were 1% high and 2% for 50 bond lengths, and 1% high and 13% for 53 coordination numbers. No formation energy or thermal conductivity was compared. Those cases had ε∞ from VASP's finite field at one k-point, so the index and κ with our DFT code's ε∞ haven't been compared with measurements.", "properties": {"density": {"bar": "met", "least_change_taken_as_resolved": "12%"}, "Young's modulus": {"bar": "missed, with an error in a change of 21% (23% among films), against a bar of 11% and 64% for predicting no change", "least_change_taken_as_resolved": "26%"}, "refractive index": {"bar": "missed, with an error in a change of 4.1% among films, against a bar of 3.5% and 19% for predicting no change", "least_change_taken_as_resolved": "7%"}, "dielectric constant κ": {"bar": "missed, with an error in a change of 37% (45% among films), against a bar of 15% and 90% for predicting no change", "least_change_taken_as_resolved": "57%"}, "mean bond length": {"bar": "missed, with an error in a change of 2.7% among films, against a bar of 2% and 22% for predicting no change", "least_change_taken_as_resolved": "4%"}, "mean coordination number": {"bar": "missed, with an error in a change of 13% (15% among films), against a bar of 10% and 69% for predicting no change", "least_change_taken_as_resolved": "17%"}}}, "atoms_in_the_cell": {"In": 24, "O": 57, "Zn": 21}, "density_g_per_cm3": 6.477, "youngs_modulus_gpa": 100.937, "mean_coordination": 5.0, "mean_bond_length_angstrom": 2.092, "formation_energy_ev_per_atom": -1.687, "static_dielectric_constant": 15.309, "refractive_index": 2.214, "bulk_modulus_gpa": 115.169, "shear_modulus_gpa": 37.276, "electronic_dielectric_constant": 4.529, "hse06_gap_between_levels_at_gamma_ev": 2.118, "failures": [], "structure_from_the_learned_potential": {"cubic_cell_side_angstrom": 10.924, "positions_angstrom": {"In": [[9.234, 3.241, 4.814], [3.867, 4.844, 3.049], [7.995, 0.125, 4.841], [1.476, 9.558, 0.836], [2.576, 9.903, 8.736], [0.124, 0.638, 3.183], [4.679, 2.13, 9.238], [7.238, 7.89, 10.483], [1.164, 5.763, 5.543], [9.936, 6.282, 10.773], [7.882, 3.237, 10.079], [10.16, 0.041, 7.057], [7.125, 2.627, 7.136], [4.924, 10.705, 6.557], [3.974, 0.372, 2.987], [4.228, 7.605, 1.72], [9.507, 5.624, 7.686], [7.098, 8.388, 7.12], [7.524, 5.613, 2.116], [10.102, 0.722, 10.792], [2.047, 6.633, 10.825], [9.155, 7.513, 4.933], [5.923, 2.769, 4.141], [4.032, 7.806, 5.355]], "O": [[8.621, 7.405, 1.087], [5.938, 4.183, 2.508], [10.351, 2.512, 9.774], [9.071, 4.418, 3.111], [0.518, 8.067, 10.489], [0.949, 1.356, 7.183], [7.988, 6.62, 6.462], [7.24, 3.886, 5.354], [8.337, 1.652, 0.715], [2.114, 7.819, 1.794], [0.987, 2.182, 4.473], [3.4, 5.976, 9.341], [7.375, 6.901, 3.827], [5.682, 3.612, 10.536], [2.053, 7.571, 5.013], [2.321, 3.091, 9.937], [0.285, 2.385, 1.605], [9.093, 1.494, 3.558], [8.975, 7.331, 9.144], [3.533, 10.916, 4.975], [5.833, 1.304, 2.588], [6.844, 9.963, 0.022], [0.734, 9.477, 7.725], [3.351, 9.032, 10.552], [10.432, 7.76, 3.367], [1.359, 0.264, 10.265], [4.909, 6.173, 6.416], [4.34, 1.073, 0.137], [1.706, 5.075, 3.616], [4.139, 3.615, 4.692], [3.706, 8.772, 7.307], [10.669, 7.069, 6.393], [8.767, 9.42, 5.989], [5.129, 3.184, 7.543], [0.296, 10.466, 5.078], [8.183, 4.125, 8.225], [0.206, 5.368, 9.144], [3.705, 0.605, 8.095], [4.606, 6.793, 3.595], [8.612, 4.665, 0.456], [4.95, 9.501, 2.232], [9.411, 10.498, 9.091], [6.15, 7.576, 8.799], [6.604, 10.269, 7.693], [6.887, 1.7, 9.044], [2.067, 0.159, 2.192], [10.447, 4.369, 6.061], [10.424, 10.308, 1.501], [6.282, 1.165, 5.501], [7.83, 9.869, 3.048], [5.972, 6.704, 0.759], [5.805, 8.966, 5.37], [3.528, 5.63, 1.108], [0.603, 5.439, 0.948], [3.289, 2.706, 2.158], [8.892, 1.561, 6.311], [2.206, 4.451, 6.827]], "Zn": [[1.517, 3.254, 2.935], [1.887, 0.669, 5.552], [7.287, 0.263, 1.656], [0.851, 6.574, 2.682], [0.858, 8.754, 5.868], [0.944, 3.038, 6.276], [4.146, 4.346, 6.461], [5.157, 2.703, 1.257], [4.889, 10.141, 0.175], [9.325, 8.827, 2.183], [10.375, 8.684, 8.969], [2.019, 4.663, 8.731], [9.266, 2.994, 1.86], [4.417, 7.139, 8.183], [6.366, 8.6, 3.508], [0.464, 3.712, 10.924], [1.178, 1.853, 8.977], [4.893, 5.325, 10.643], [7.453, 10.826, 9.28], [2.453, 1.65, 0.633], [6.572, 5.771, 5.388]]}}, "structure_relaxed_by_dft": {"cubic_cell_side_angstrom": 10.892, "positions_angstrom": {"In": [[9.222, 3.227, 4.798], [3.856, 4.826, 3.031], [7.958, 0.121, 4.839], [1.468, 9.527, 0.85], [2.572, 9.857, 8.721], [0.103, 0.625, 3.173], [4.597, 2.166, 9.222], [7.216, 7.874, 10.454], [1.154, 5.759, 5.529], [9.911, 6.276, 10.74], [7.799, 3.239, 10.067], [10.127, 0.046, 7.039], [7.092, 2.625, 7.12], [4.904, 10.679, 6.557], [3.967, 0.368, 2.982], [4.211, 7.592, 1.709], [9.475, 5.604, 7.666], [7.076, 8.343, 7.12], [7.512, 5.602, 2.113], [10.096, 0.741, 10.75], [2.041, 6.616, 10.792], [9.123, 7.504, 4.932], [5.92, 2.758, 4.127], [4.023, 7.807, 5.322]], "O": [[8.601, 7.379, 1.086], [5.937, 4.175, 2.503], [10.393, 2.496, 9.692], [9.067, 4.425, 3.109], [0.512, 8.049, 10.454], [0.956, 1.338, 7.14], [7.963, 6.583, 6.442], [7.229, 3.87, 5.337], [8.317, 1.66, 0.687], [2.101, 7.795, 1.799], [0.939, 2.182, 4.454], [3.388, 5.961, 9.31], [7.36, 6.882, 3.813], [5.655, 3.617, 10.508], [2.049, 7.555, 4.982], [2.43, 3.048, 9.857], [0.282, 2.353, 1.566], [9.041, 1.493, 3.531], [8.943, 7.315, 9.105], [3.521, 10.852, 4.961], [5.826, 1.292, 2.589], [6.84, 9.929, 0.039], [0.743, 9.46, 7.701], [3.353, 8.978, 10.532], [10.402, 7.73, 3.367], [1.374, 0.249, 10.247], [4.89, 6.169, 6.377], [4.323, 1.067, 0.148], [1.706, 5.054, 3.614], [4.13, 3.595, 4.669], [3.693, 8.75, 7.282], [10.64, 7.063, 6.394], [8.737, 9.398, 6.002], [5.096, 3.177, 7.516], [0.266, 10.431, 5.047], [8.151, 4.115, 8.221], [0.219, 5.348, 9.127], [3.67, 0.611, 8.083], [4.597, 6.776, 3.578], [8.597, 4.654, 0.449], [4.938, 9.479, 2.23], [9.394, 10.478, 9.067], [6.142, 7.478, 8.783], [6.539, 10.199, 7.728], [6.829, 1.701, 9.019], [2.056, 0.15, 2.209], [10.412, 4.373, 6.049], [10.387, 10.28, 1.485], [6.251, 1.159, 5.504], [7.819, 9.84, 3.053], [5.961, 6.7, 0.773], [5.808, 8.953, 5.358], [3.516, 5.615, 1.102], [0.603, 5.414, 0.947], [3.277, 2.706, 2.155], [8.862, 1.565, 6.296], [2.192, 4.444, 6.8]], "Zn": [[1.494, 3.245, 2.917], [1.878, 0.657, 5.516], [7.283, 0.267, 1.655], [0.851, 6.549, 2.683], [0.854, 8.732, 5.847], [0.926, 3.031, 6.269], [4.128, 4.345, 6.431], [5.144, 2.691, 1.255], [4.887, 10.117, 0.17], [9.297, 8.803, 2.18], [10.344, 8.658, 8.921], [2.029, 4.638, 8.703], [9.233, 2.994, 1.856], [4.402, 7.108, 8.146], [6.344, 8.572, 3.483], [0.424, 3.721, 10.865], [1.253, 1.822, 8.928], [4.891, 5.342, 10.606], [7.438, 10.817, 9.266], [2.431, 1.637, 0.649], [6.55, 5.748, 5.356]]}}, "run_times": ["melt and quench on the learned potential PET-MAD-S 1.6, 6 runs (97 to 104 atoms): 8,099 to 9,887 s each on 4 vCPUs (AMD EPYC).", "r²SCAN response to a field in our DFT code, 4 runs (97 to 104 atoms): 29 to 34 s each on one H100."]}